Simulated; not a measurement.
{"formula": "LaRhPO", "space_group": "P4/nmm", "property": "Bader charges", "method": {"name": "r²SCAN, with Bader's analysis of the density", "program": "our DFT code", "known_error": "In our tests on over 100 crystals, our DFT code's and VASP's mean charges of an element differed by 0.01 e in the median, and by about 0.3 e at most, in perchlorates, where our DFT code's match a calculation with all the electrons."}, "notes": ["A Bader charge is not an oxidation state: in a salt it's usually smaller, and in an alloy it also counts how the atoms share the space.", "Our own script averages the atoms' charges, and gives any maximum of the density on a bond between two like atoms of a non-metal or metalloid to those atoms.", "Electrons between the atoms, as in an electride, count as an atom's unless the density has a maximum there."], "caution": "The crystal's structure or ground state is in some doubt; see the notes after the results.", "structure": {"origin_choice": 2, "cell": {"a": 4.046, "c": 8.541}, "sites": [["La", "2c", 0.25, 0.25, 0.3556], ["Rh", "2a", 0.75, 0.25, 0], ["P", "2c", 0.25, 0.25, 0.8599], ["O", "2b", 0.75, 0.25, 0.5]], "relaxed_in": "r²SCAN", "starting_structure": "a calculated one from the Alexandria database"}, "values": {"mean_charges_e": {"La": 2.01, "Rh": -0.21, "P": -0.45, "O": -1.34}, "mean_basin_volumes_Å3": {"La": 19.4, "Rh": 17.3, "P": 19.9, "O": 13.3}}, "ground_state": {"method": "r²SCAN", "program": "our DFT code", "energy_above_hull_meV_per_atom": 0, "magnetic_order": "ferromagnetic", "kind_of_order_is_decided_in_this_method": false}, "notes_on_the_results": {"notes": ["The remaining notes are on the crystal's structure and ground state.", "The magnetic order is undecided, since the lowest states are too close to rank with confidence. DFT often gives a metal weak moments that the real one lacks, so this one's may not be real."]}, "run_times": {"this_property": ["Our DFT code, r²SCAN single point with Bader charges (8 atoms, 576 k-points, spin-polarised): 62 s on 4 vCPUs (AMD EPYC)."]}}